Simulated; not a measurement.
{"formula": "WN", "space_group": "Pnma", "property": "orbital make-up of the electronic states", "method": {"name": "r²SCAN, with Löwdin's projections of the states", "program": "our DFT code", "known_error": "In our tests on 61 crystals, our DFT code and VASP agreed within 0.05 eV on a centre and 1 point on a share nine times in ten, but another choice of orbitals often changes a share by 10 to 60% of itself, and typically moves a centre by 0.1 eV, or by 0.3 for an early metal's d and 0.7 for a metal's p."}, "notes": ["Our DFT code projects the states on free atoms' orbitals, made orthogonal by Löwdin's method, and our own script averages over energy, so counts and shares are approximate.", "A shell's centre is the mean energy of the middle 80% of its filled states, over all its element's atoms, and its marks are the means around their 10% and 90% points. Its count includes its share of the bonds, so a formally empty shell has one too.", "What a shell has below the lowest energy that is counted, as in the 2s bands of N, O and F, is left out, so its count can be short.", "Energies are from the Fermi level, and states are counted down to −12 eV. A shell may have gaps between its marks, so its centre is a mean and needn't be a level. Weight in a distant band can pull a mark far out, and the centre too.", "Densities of states are of both spins, and are converged to about 5%, except beside narrow peaks and in dips. Those at the Fermi level are averaged over about 0.1 eV, so beside a steep edge they take in its tail.", "The rest of the states lies in shells that aren't named, such as most elements' outer s, or in no orbital, as between the atoms. Most metals' empty p shells aren't projected on, so their neighbours' counts and shares take in part of that weight.", "These states are calculated without spin–orbit coupling, which would split W 5d."], "structure": {"cell": {"a": 5.71, "b": 2.851, "c": 4.993}, "sites": [["W", "4c", -0.0026, 0.25, 0.2249], ["N", "4c", 0.2693, 0.25, 0.9176]], "relaxed_in": "r²SCAN", "starting_structure": "a calculated one from the Open Quantum Materials Database"}, "values": {"filled_shells": {"W 5d": {"electrons_per_atom": 4.3, "centre_eV": -4.24, "lower_mark_eV": -8.4, "upper_mark_eV": -0.6}, "N 2p": {"electrons_per_atom": 4.1, "centre_eV": -6.45, "lower_mark_eV": -8.8, "upper_mark_eV": -3.3}}, "states_at_the_fermi_level_per_eV_per_atom": 0.35, "mean_states_per_eV_per_atom_in_ranges_from_the_fermi_level": {"−1.5 to 0 eV": 0.37, "−0.3 to 0 eV": 0.46, "0 to 0.3 eV": 0.31, "0 to 1.5 eV": 0.32}, "shares_at_the_fermi_level_percent": {"W 5d": 79, "N 2p": 16, "the rest": 5}, "states_at_the_fermi_level_per_eV_per_atom_of_its_element": {"W 5d": 0.56, "N 2p": 0.12}}, "ground_state": {"method": "r²SCAN", "program": "our DFT code", "energy_above_hull_meV_per_atom": 215, "magnetic_order": "none"}, "notes_on_the_results": {"notes": ["Within 1.5 eV of the Fermi level the density of states, per eV and atom and averaged over about 0.1 eV, is highest (0.54) at −0.30 eV. It stays above half of that from −1.13 to +0.33 eV. Within 1.5 eV of the Fermi level it is lowest (0.20) at the lower end of that range.", "The remaining notes are on the crystal's structure and ground state.", "The crystal lies 215 meV per atom above another structure of this formula, one from OQMD in space group Pm-3m."]}, "run_times": {"this_property": ["Our DFT code, r²SCAN single point with density of states (8 atoms, 504 k-points, 3,588-point k-mesh for the density of states): 18 s on 16 vCPUs (Intel Xeon)."]}}